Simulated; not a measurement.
{"fragment": "TiI3", "formula": "TiI3", "face": "C54-TiSi₂(131)", "about": "Part of a network of reactions for the thermal atomic layer deposition of TiSi2 on itself. The slab was cut from the crystal at rev-vdW-DF2's lattice (a = 4.805, b = 8.267, c = 8.541 Å), and is 7.5 Å thick, with its lowest 50% of atoms held and Si and Ti outermost. In rev-vdW-DF2 its surface energy is 10% above that of the lowest face that was tried, (111), at chemical potentials midway between those of the film's equilibria with its two neighbouring solids. In rev-vdW-DF2's tests of this slab with Cl, CO and an adatom, a finer k-mesh than the energies' moved an energy of adsorption by up to 0.01 eV (0.8%), a wider cell (where the site was the same) by 0.008 eV (0.5%), and more held layers by 0.01 eV (0.7%), where the percentages are of those energies' mean size. By rev-vdW-DF2's static energies this ending would take up more Si even at the film's Si-poor limit, so a lone fragment here binds to a face that would probably be partly covered. The film is taken to be this form of the crystal, though it may grow in another, or be amorphous.", "method": "Plane-wave PAW DFT. rev-vdW-DF2 made the structures and vibrations, from starts that learned potentials proposed, and r²SCAN+rVV10, optB88-vdW and RPBE are single points on those structures. optB88-vdW is close kin to rev-vdW-DF2, so their agreement shows little, and RPBE has no dispersion, so it binds large fragments too weakly. A star marks what is adsorbed. Each fragment is alone in its cell on a clean face, where a film that grows is crowded and rough. Energies are electronic, with no zero-point energy unless they say so. The slab is Ti24Si48, with its lowest 36 atoms held, in a cell of 1.11 nm² by 25 Å, with a dipole correction. Its k-mesh is 2×2 shifted for structures and 3×3 shifted for energies, which are extrapolated from a Gaussian smearing of 0.2 eV. Each energy had a search for lower electronic states. rev-vdW-DF2's also tested for a magnet, and the other methods have spin only where it found one. Free molecules and solids were relaxed in rev-vdW-DF2 too, in cells and meshes of their own, and each method has one cutoff for them and the slab. Atoms count as bonded within 1.22 times the sum of their covalent radii plus 0.1 Å, and hollows of different stacking aren't told apart. Wavenumbers are with the slab held still, so by the reduced mass the stretch of a bond to one of its atoms is too low, by up to about half where that atom is much the lighter.", "search": "The learned potential PET-MAD relaxed 112 starts, which were made by docking it at random sites. It then tried 64 changes to the lowest. Another learned potential relaxed 144 more starts. DFT relaxed 5 of the proposed structures.", "known_errors": ["Against 9 binding energies of H, O and small molecules on Ru, Rh and Ir, derived from measurements, the mean absolute error was 0.33 eV (29% of the mean size) in rev-vdW-DF2, 0.49 (43%) in r²SCAN+rVV10, 0.33 (29%) in optB88-vdW and 0.29 (25%) in RPBE. In rev-vdW-DF2, all of them were too strong. RPBE's error is mostly that of NH₃ and two alkanes, which it binds too weakly or not at all. In rev-vdW-DF2, 7 differences between them of over 0.2 eV (0.61 on average) were 25% off, and 100% had the right sign. So rev-vdW-DF2 missed our pass mark (0.2 eV and 25%, with differences under 50% off and 85% right in sign). Trends between faces are barely tested. No measured case had a halogen, a precursor or a large ligand, or was on Mo or a compound.", "In all 26 whole reactions that were checked against tabulated enthalpies (of metal halides, carbonyls and RuO₄), all four methods put the way from the gaseous precursor to the film too far uphill, by a mean 1.6 to 1.9 eV a molecule (47% to 57% of the mean size). Their spread doesn't show this error, and how it's shared among the steps is unknown.", "A random 75 early fragments were searched again, about three times as hard and from another seed. In rev-vdW-DF2 that found a state over 0.1 eV lower (3% of a mean formation energy) in 6 of them, by at most 0.8 eV. The larger ones among them had had about 50 to 65 starts on PET-MAD, where later ones have 112."], "first_starts_that_became_something_else_on_PET-MAD": {"TiI2* + I*": 10}, "adsorption_energy_eV": {"reaction": "TiI3(g) → TiI3*", "unpaired_electrons_in_the_gas": 1, "rev-vdW-DF2": -4.66, "r²SCAN+rVV10": -4.65, "optB88-vdW": -4.57, "RPBE": -2.96, "range": "1.70 eV, 40% of their mean size (0.09 eV without RPBE)", "signs": "agree"}, "formation_energy_eV": {"reaction": "Ti(solid) + 3 HI(g) → TiI3* + 1.5 H2(g)", "rev-vdW-DF2": -7.05, "r²SCAN+rVV10": -7.47, "optB88-vdW": -7.19, "RPBE": -5.55, "range": "1.92 eV, 28% of their mean size (0.42 eV without RPBE)", "signs": "agree"}, "desorption": {"about": "Whole, by detailed balance with an ideal gas, assuming that every collision sticks with no barrier, on 15 sites a nm². It may react sooner. The adsorbate's atoms vibrate harmonically on a rigid slab, with imaginary modes and those under 50 cm⁻¹ raised to that, which understates the entropy of what is loosely bound.", "°C": [200, 300, 400], "rev-vdW-DF2_zero_point_change_on_adsorbing_eV": 0.03, "free_energy_of_adsorption_at_10_Pa_eV": {"rev-vdW-DF2": [-3.17, -2.88, -2.59], "r²SCAN+rVV10": [-3.16, -2.87, -2.58], "optB88-vdW": [-3.08, -2.79, -2.5], "RPBE": [-1.48, -1.18, -0.89]}, "log10_rate_constant_per_s": {"rev-vdW-DF2": [-30.2, -21.8, -15.9], "r²SCAN+rVV10": [-30.1, -21.7, -15.8], "optB88-vdW": [-29.2, -21.0, -15.2], "RPBE": [-12.1, -6.8, -3.1], "range": [18.1, 15.0, 12.8], "range_without_RPBE": [1.0, 0.8, 0.7]}}, "in_rev-vdW-DF2": {"bonded": "Ti to 2 Si and 3 Ti; I to 1 Si and 1 Ti; I to 1 Ti (×2)", "bonds_to_the_slab_Å": {"Ti1–Si(s)": [2.48, 2.5], "Ti1–Ti(s)": [3.05, 3.11, 3.21], "I2–Ti(s)": [3.01], "I2–Si(s)": [3.05], "I3–Ti(s)": [2.79], "I4–Ti(s)": [2.75]}, "own_bonds_Å": {"Ti1–I2": 2.71, "Ti1–I3": 2.72, "Ti1–I4": 2.79}, "bader_charge_e": -0.3, "bader_charges_e": {"Ti1": 1.23, "I2": -0.45, "I3": -0.53, "I4": -0.54}, "work_function_eV": {"clean": 4.38, "with_it": 4.44}, "d_band_centre_of_the_bonded_atoms_when_clean_eV": 1.04, "largest_move_of_a_slab_atom_Å": 0.29, "wavenumbers_cm-1": "31 36 43 59 63 78 88 102 115 206 251 260", "poses_and_their_eV_above_it_on_the_structures_mesh": [["Ti to 3 Si and 2 Ti; I to 1 Ti (×2)", -0.01], ["Ti to 2 Si and 3 Ti; I to 1 Si and 1 Ti; I to 1 Ti (×2)", 0.0], ["Ti to 3 Si and 2 Ti; I to 1 Ti (×3)", 0.0], ["Ti to 3 Si and 2 Ti; I to 2 Si and 1 Ti; I to 1 Ti (×2)", 0.02]], "structure_Å": "Ti1 0.00 0.00 1.65; I2 2.25 -1.36 2.31; I3 -2.47 -0.23 2.75; I4 0.92 2.38 2.76; Si(s) -0.46 0.70 -0.69; Ti(s) 2.05 -0.45 -0.56; Ti(s) 1.13 2.53 0.03; Ti(s) -2.56 -0.64 0.00; Si(s) -0.15 -1.78 -0.10; Si(s) 2.72 -3.08 -0.17"}, "run_times": ["a search for a fragment's poses with the learned potential PET-MAD (76 atoms): 414 s on 16 vCPUs (AMD EPYC).", "relaxations with a learned potential, and not DFT (76 atoms): 12 s on one shared H100.", "rev-vdW-DF2 relaxation of a slab, 6 runs (72 to 76 atoms): 31 to 390 s each on 16 vCPUs (AMD EPYC, Intel Xeon).", "rev-vdW-DF2 single point on a slab, with a search for lower electronic states, 4 runs (72 to 76 atoms): 14 to 344 s each on 16 vCPUs (AMD EPYC).", "r²SCAN+rVV10 single point on a slab, with a search for lower electronic states, 2 runs (72 to 76 atoms): 100 to 104 s each on 16 vCPUs (AMD EPYC).", "optB88-vdW single point on a slab, with a search for lower electronic states, 2 runs (72 to 76 atoms): 31 to 52 s each on 16 vCPUs (AMD EPYC).", "RPBE single point on a slab, with a search for lower electronic states, 2 runs (72 to 76 atoms): 40 to 41 s each on 16 vCPUs (Intel Xeon).", "rev-vdW-DF2 force constants of an adsorbate by finite differences in the DFT code (76 atoms): 677 s on 16 vCPUs (Intel Xeon)."]}